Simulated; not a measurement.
{"formula": "Cu2Fe2Br7", "space_group": "C2/c", "property": "magnetic ground state among collinear orders", "method": {"name": "r²SCAN+U+rVV10 (U = 2.5 eV on Fe)", "program": "dft", "known_error": "On oxides and halides with a U in our tests, it told rightly whether a magnet has a net moment or is an antiferromagnet in 158 of 184, missed measured ordered moments by 0.3 μB on average, and gave an order to 10 of 11 that really have none. Its competing phases and elements may have used any of our builds. Put on one zero, their energies agreed within 0.13 meV per atom in nine of ten, but about one magnetic run in fifty ended in another state."}, "notes": ["The moments are spins alone, and a site's is that within a sphere whose radius is about 0.4 of its atom's shortest bond.", "A label such as Br1 counts that element's sites, in the structure's order.", "r²SCAN binds monovalent Cu in halides too weakly against divalent Cu and the metal, by 0.3 to 0.5 eV for each Cu atom in our tests against measurement. So it makes the real CuCl, CuBr and CuI unstable, and halides with less Cu too stable.", "In our tests on five chlorides and bromides, the gap in r²SCAN with a U was up to 1.5 eV too narrow."], "caution": "Some of these results are doubtful; see the notes after them.", "structure": {"cell": {"a": 9.658, "b": 10.739, "c": 12.989, "beta": 108.08}, "sites": [["Cu", "8f", 0.0583, 0.1551, 0.1652], ["Fe", "8f", 0.1927, 0.4783, 0.2047], ["Br", "4e", 0, 0.5974, 0.25], ["Br", "8f", 0.1122, 0.3243, 0.064], ["Br", "8f", 0.1048, 0.0587, 0.6329], ["Br", "8f", 0.2001, 0.163, 0.3653]], "relaxed_in": "r²SCAN+U+rVV10 (U = 2.5 eV on Fe)", "starting_structure": "a calculated one from the Alexandria database"}, "values": {"magnetic_order": "antiferromagnetic", "kind_of_order_is_decided_in_this_method": true, "net_moment_μB_per_formula_unit": 0.0, "site_moments_μB": {"Cu": [0.28, -0.28], "Fe": [3.57, -3.57], "Br1": [0.07, -0.07], "Br2": [0.05, -0.05], "Br3": [0.08, -0.08], "Br4": [0.11, -0.11]}, "list_of_orders": [{"order": "the ground state's order (spins opposed in none of the Fe–Fe pairs at 4.24 Å, all at 5.48 Å and none at 5.53 Å)", "energy_meV_per_magnetic_atom": -1.9}, {"order": "spins opposed in none of the Fe–Fe pairs at 4.24 Å, all at 5.48 Å and all at 5.53 Å", "energy_meV_per_magnetic_atom": -0.6}, {"order": "parallel spins", "energy_meV_per_magnetic_atom": 0}, {"order": "spins opposed in none of the Fe–Fe pairs at 4.24 Å, none at 5.48 Å and all at 5.53 Å", "energy_meV_per_magnetic_atom": 0.0}, {"order": "spins opposed in all of the Fe–Fe pairs at 4.24 Å, all at 5.48 Å and all at 5.53 Å", "energy_meV_per_magnetic_atom": 53}]}, "ground_state": {"method": "r²SCAN+U+rVV10", "program": "dft", "energy_above_hull_meV_per_atom": 104}, "notes_on_the_results": {"notes": ["By their coarse meshes of k-points, the list's energies can be several meV off.", "The crystal's relaxation moved far from the starting structure.", "Spins are parallel out to 4.24 Å, and opposed in all of the Fe–Fe pairs at 5.48 Å and in none at 5.53 Å. The spins form (001) layers 1.1 to 5.1 Å apart, two up and two down.", "This is the lowest state found from 17 collinear starts. The list's distances and energies, per Fe, are from rougher runs with fewer k-points, on the structure relaxed from parallel spins. With the full k-points, and relaxed only where that promised a gain, this state lies 1.9 meV per Fe below parallel spins. Relaxing this order promised next to no gain, so its structure is the one to which the parallel start relaxed. The list leaves out further states, from +26 up.", "The electrons with a U may settle in several states, and this is the lowest that a search found in this cell."]}}